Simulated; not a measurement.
{"formula": "CsRbPtF6", "space_group": "P-31c", "property": "Bader charges", "method": {"name": "r²SCAN, with Bader's analysis of the density", "program": "our DFT code", "known_error": "In our tests on over 100 crystals, our DFT code's and VASP's mean charges of an element differed by 0.01 e in the median, and by about 0.3 e at most, in perchlorates, where our DFT code's match a calculation with all the electrons."}, "notes": ["A Bader charge is not an oxidation state: in a salt it's usually smaller, and in an alloy it also counts how the atoms share the space.", "Our own script averages the atoms' charges, and gives any maximum of the density on a bond between two like atoms of a non-metal or metalloid to those atoms.", "The values leave out spin–orbit coupling.", "The remaining notes are on the crystal's structure and ground state.", "In our tests on compounds of Rh, Ir, Pd, Pt or Au with oxygen or a halogen, the gap in r²SCAN was typically 30 to 50% narrower than HSE06's, which may itself be too wide.", "With spin–orbit coupling a gap in r²SCAN is usually too narrow, so it needn't be nearer the real one than the gap without."], "structure": {"cell": {"a": 6.749, "c": 9.767}, "sites": [["Cs", "2b", 0, 0, 0], ["Rb", "2c", "1/3", "2/3", 0.25], ["Pt", "2d", "2/3", "1/3", 0.25], ["F", "12i", 0.0938, 0.428, 0.6384]], "relaxed_in": "r²SCAN", "starting_structure": "a calculated one from the Alexandria database"}, "values": {"mean_charges_e": {"Cs": 0.95, "Rb": 0.93, "Pt": 2.02, "F": -0.65}, "mean_basin_volumes_Å3": {"Cs": 37.8, "Rb": 28.0, "Pt": 12.4, "F": 17.3}}, "ground_state": {"method": "r²SCAN", "program": "our DFT code", "energy_above_hull_meV_per_atom": 58, "magnetic_order": "none"}, "notes_on_the_results": {"notes": ["The basins leave out 6% of the cell, where the density is under 0.001 electrons per bohr³."]}, "run_times": {"this_property": ["Our DFT code, r²SCAN single point with Bader charges (18 atoms, 144 k-points): 43 s on 4 vCPUs (Intel Xeon)."]}}